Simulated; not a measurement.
{"formula": "YFeO3", "space_group": "Pnma", "property": "the phonon spectrum, its stability, and the vibrational entropy and zero-point energy", "method": {"name": "harmonic phonons, starting from the crystal as relaxed in r²SCAN+U (U = 2.5 eV on Fe)", "program": "dft", "settings": {"functional": "r2SCAN+U"}, "run_in": "r²SCAN+U", "as_run": ["The LO–TO splitting is from Born charges and ε∞ found by perturbation theory with PBEsol+U, on the crystal as relaxed in that, with a U of 3.5 eV on Fe."], "by_quantity": ["standard entropy: r²SCAN+U, harmonic, at 298 K", "heat capacity: r²SCAN+U, harmonic, at constant volume, at 298 K", "highest phonon at Γ without LO–TO splitting: r²SCAN+U, harmonic"], "in_general": "Force constants come from frozen waves, after relaxing the crystal again if the functional is another, and the LO–TO splitting from Born charges. Anharmonicity is left out, so a structure that heat keeps stable can have imaginary modes. Soft modes depend strongly on the cell, and therefore on the functional. Nine in ten simple crystals' entropies lie within 6% of measured ones (76 tests; CRC Handbook; Robie and Hemingway, 1995). The DFT code gives the forces and Born charges. Our own scripts find the force constants and frequencies at the calculated wavevectors. phonopy interpolates between them, and the scripts sum over its modes."}, "notes": ["Dispersion: every mode's frequency in cm⁻¹ along three lines from Γ, in the reciprocal axes of the conventional cell, up to the wave that doubles the primitive cell. A point with * is interpolated. At ζ = 0 the modes have the field of a long wave along that line."], "structure": {"cell": {"a": 5.601, "b": 7.629, "c": 5.285}, "sites": [["Y", "4c", 0.0687, 0.25, 0.4811], ["Fe", "4a", 0, 0, 0], ["O", "4c", 0.459, 0.25, 0.6127], ["O", "8d", 0.1958, 0.558, 0.6929]], "relaxed_in": "r²SCAN+U (U = 2.5 eV on Fe)", "starting_structure": "a measured one from the Crystallography Open Database"}, "values": {"has_no_imaginary_phonon_by_r²SCAN+U": true, "lowest_optical_phonon_at_Γ_(negative_if_imaginary)_by_r²SCAN+U_in_cm⁻¹": 98, "highest_phonon_at_Γ_without_the_LO_shift_by_r²SCAN+U_in_cm⁻¹": 650, "lowest_phonon_among_the_waves_that_double_the_cell_(negative_if_imaginary)_by_r²SCAN+U_in_cm⁻¹": 80, "most_imaginary_phonon_(negative_or_0_if_there_is_none)_by_r²SCAN+U_in_cm⁻¹": 0, "top_of_the_phonon_spectrum_by_r²SCAN+U_in_cm⁻¹": 651, "mean_phonon_frequency_by_r²SCAN+U_in_cm⁻¹": 335, "ratio_of_the_lowest_phonon_gap's_upper_edge_to_its_lower_(1_if_there_is_no_gap)_by_r²SCAN+U": 1.07, "zero-point_energy_by_r²SCAN+U_in_meV_per_atom": 62.4, "vibrational_entropy_at_298_K_by_r²SCAN+U_in_J/(K·mol_of_atoms)": 19.1, "harmonic_heat_capacity_at_298_K_by_r²SCAN+U_in_J/(K·mol_of_atoms)": 19.7}, "notes_on_the_results": {"notes": ["Harmonic phonons with r²SCAN+U, by frozen waves at 8 distinct wavevectors, interpolated by phonopy from a superlattice that is at least 10 Å across. The LO–TO splitting is from Born charges and ε∞ found by perturbation theory with PBEsol+U, on the crystal as relaxed in that, with a U of 3.5 eV on Fe.", "Stability: no mode is imaginary at the wavevectors that were calculated, and the interpolation finds none between them, though it can miss a weak instability to a uniform strain.", "At Γ the optical modes are at 98, 127, 141, 146, 150, 158, 162, 171, 174, 174, 175, 197, 205, 214, 217, 241, 241, 258, 262, 267, 273, 290, 308, 310, 313, 314, 318, 323, 337, 340, 353, 354, 358, 359, 362, 367, 408, 418, 423, 425, 426, 433, 467, 485, 490, 492, 493, 510, 524, 524, 528, 539, 540, 553, 609, 626 and 650 cm⁻¹. That is without the field of a longitudinal wave, which raises no mode above the highest. The whole spectrum's top is 651 cm⁻¹.", "On the zone's boundary, where a wave doubles the cell, the lowest mode at each point is 80 cm⁻¹ at q = (0, 1/2, 0), 89 cm⁻¹ at q = (1/2, 0, 1/2), 92 cm⁻¹ at q = (1/2, 1/2, 0), 96 cm⁻¹ at q = (1/2, 0, 0), 101 cm⁻¹ at q = (0, 0, 1/2), 103 cm⁻¹ at q = (0, 1/2, 1/2) and 106 cm⁻¹ at q = (1/2, 1/2, 1/2). The softest has 52% of its kinetic energy on Y, 26% on Fe and 22% on O, and moves the atoms mostly along c. Here q is in the reciprocal axes of the conventional cell.", "Branches, with each element's share of their kinetic energy: 56 from 0 to 569 cm⁻¹ (58% O, 21% Y, 21% Fe); 4 from 609 to 651 cm⁻¹ (94% O). The gap between them is 40 cm⁻¹ wide, and the frequency of its upper edge is 1.07 times that of its lower edge.", "The mean frequency is 335 cm⁻¹. By element it is 179 for Y, 258 for Fe and 413 for O. At 298 K the root-mean-square displacement along one axis, averaged over all directions, is 0.069 Å for Y, 0.062 Å for Fe and 0.075 Å for O.", "The zero-point energy is 62.4 meV per atom, and the vibrational free energy, with it, is 37 meV per atom at 298 K, −49 at 600 K and −219 at 1000 K. At 298 K the entropy is 19.1 and the heat capacity at constant volume 19.7 J/(K·mol of atoms), which is 79% of 3R. These leave out anharmonicity, thermal expansion and the spins' part.", "Along (ζ, 0, 0), ζ = 0: 0 (×3), 98, 127, 141, 146, 150, 158, 162, 171, 174, 174, 175, 197, 205, 214, 217, 241, 258, 260, 262, 267, 273, 290, 309, 310, 313, 314, 323, 337, 340, 353, 354, 358, 359, 362, 367, 406, 408, 418, 423, 425, 426, 467, 485, 490, 492, 493, 501, 510, 524, 528, 539, 540, 553, 609, 626, 630, 650; ζ = 1/4*: 55, 65, 103, 104, 119, 136, 141, 144, 149, 153, 169, 170, 172, 188, 201, 208, 214, 216, 244, 254, 260, 262, 273, 278, 280, 291, 305, 309, 315, 332, 339, 339, 342, 355, 360, 361, 367, 373, 390, 416, 426, 428, 431, 439, 456, 470, 482, 487, 491, 517, 518, 521, 526, 538, 543, 550, 619, 633, 634, 649; ζ = 1/2: 96 (×2), 103 (×2), 127 (×2), 138 (×2), 159 (×2), 164 (×2), 169 (×2), 226 (×2), 231 (×2), 246 (×2), 250 (×2), 259 (×2), 288 (×2), 298 (×2), 327 (×2), 332 (×2), 349 (×2), 362 (×2), 372 (×2), 411 (×2), 431 (×2), 444 (×2), 459 (×2), 468 (×2), 508 (×2), 521 (×2), 533 (×2), 548 (×2), 639 (×2), 639 (×2).", "Along (0, ζ, 0), ζ = 0: 0 (×3), 98, 127, 141, 146, 150, 158, 170, 171, 174, 175, 197, 198, 205, 214, 217, 241, 241, 258, 262, 273, 290, 294, 308, 310, 313, 318, 318, 323, 337, 340, 354, 358, 359, 362, 367, 408, 418, 423, 425, 426, 433, 467, 473, 485, 490, 492, 496, 510, 524, 524, 539, 540, 553, 609, 619, 626, 650; ζ = 1/4*: 43, 49, 74, 101, 123, 130, 139, 146, 158, 158, 173, 176, 183, 192, 198, 212, 216, 217, 239, 246, 252, 260, 267, 280, 299, 307, 308, 315, 321, 323, 328, 332, 338, 345, 352, 361, 371, 373, 403, 412, 420, 422, 432, 441, 469, 471, 477, 487, 500, 505, 515, 521, 522, 533, 539, 549, 618, 624, 633, 649; ζ = 1/2: 80 (×2), 93 (×2), 118 (×2), 145 (×2), 156 (×2), 170 (×2), 184 (×2), 198 (×2), 234 (×2), 236 (×2), 259 (×2), 260 (×2), 305 (×2), 316 (×2), 320 (×2), 333 (×2), 340 (×2), 348 (×2), 390 (×2), 393 (×2), 419 (×2), 454 (×2), 455 (×2), 479 (×2), 513 (×2), 520 (×2), 524 (×2), 538 (×2), 627 (×2), 644 (×2).", "Along (0, 0, ζ), ζ = 0: 0 (×3), 98, 127, 141, 146, 150, 158, 162, 171, 174, 174, 175, 205, 212, 214, 217, 241, 241, 262, 267, 273, 281, 308, 310, 313, 314, 318, 323, 325, 337, 347, 353, 354, 358, 359, 362, 384, 418, 423, 425, 426, 433, 467, 485, 490, 492, 493, 504, 524, 524, 528, 529, 539, 540, 609, 626 (×2), 650; ζ = 1/4*: 57, 58, 110, 112, 116, 131, 133, 139, 141, 149, 160, 170, 181, 185, 205, 206, 221, 231, 233, 250, 251, 266, 285, 287, 297, 297, 303, 306, 309, 326, 330, 331, 345, 359, 364, 366, 366, 375, 377, 414, 421, 427, 428, 432, 451, 464, 472, 474, 484, 517, 517, 526, 529, 541, 543, 560, 626, 631, 632, 651; ζ = 1/2: 101 (×2), 102 (×2), 109 (×2), 124 (×2), 146 (×2), 174 (×2), 187 (×2), 214 (×2), 233 (×2), 239 (×2), 249 (×2), 276 (×2), 289 (×2), 300 (×2), 314 (×2), 338 (×2), 352 (×2), 370 (×2), 373 (×2), 409 (×2), 415 (×2), 437 (×2), 446 (×2), 457 (×2), 487 (×2), 522 (×2), 543 (×2), 564 (×2), 638 (×2), 645 (×2)."]}, "run_times": {"this_calculation": ["r²SCAN+U single point, 81 runs (spin-polarised): from 22 s (20 atoms, 64 k-points) to 2.9 min (40 atoms, 32 k-points) on 16 vCPUs, summing to 1.7 h.", "PBEsol+U single point (20 atoms, 36 k-points, spin-polarised): 10 s on 4 vCPUs (AMD EPYC).", "PBEsol+U single point (20 atoms, 180 k-points, spin-polarised): 11 s on 16 vCPUs (AMD EPYC).", "PBEsol+U relaxation (20 atoms, 36 k-points, spin-polarised, 6 steps): 17 s on 16 vCPUs (AMD EPYC).", "PBEsol+U single point with band energies, 2 runs (20 atoms, 180 k-points, spin-polarised): 22 s (bands at 102 k-points) and 23 s (bands at 5 k-points) on 16 vCPUs.", "PBEsol+U DFPT permittivity and Born charges with their ground state (20 atoms, 72 k-points, 288-point k-mesh for the field's response in a reduced basis, spin-polarised): 2.9 min on 16 vCPUs (AMD EPYC).", "phonopy, phonon spectrum and thermal properties from given force constants (20 atoms): 8 s on 4 vCPUs (Intel Xeon).", "phonopy, phonon dispersion from given force constants (20 atoms): 1 s on 4 vCPUs (Intel Xeon).", "Together these used 29 vCPU-hours."]}}